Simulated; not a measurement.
{"formula": "MgSc2SnO6", "space_group": "R3", "property": "band gap", "method": {"name": "HSE06, without phonons or spin–orbit coupling, but for the values that name the coupling", "program": "dft"}, "notes": ["The change that spin–orbit coupling makes to the gap is from HSE06 made self-consistent with it.", "Coordinates of k are in the reciprocal axes of the conventional cell."], "values": {"band_gap_eV": 5.57, "gap_type": "direct", "valence_top_at": "Γ", "conduction_bottom_at": "Γ", "least_direct_gap_eV": 5.57, "band_gap_with_spin_orbit_eV": 5.56, "least_direct_gap_with_spin_orbit_eV": 5.56}, "structure": {"cell": {"a": 5.295, "c": 14.203}, "sites": [["Mg", "3a", 0, 0, 0], ["Sc", "3a", 0, 0, 0.2128], ["Sc", "3a", 0, 0, 0.7119], ["Sn", "3a", 0, 0, 0.5037], ["O", "9b", 0.0024, 0.704, 0.6043], ["O", "9b", 0.009, 0.3074, 0.1055]], "relaxed_in": "r²SCAN", "starting_structure": "a calculated one from the Alexandria database"}, "ground_state": {"method": "r²SCAN", "program": "dft", "energy_above_hull_meV_per_atom": 41, "band_gap_eV": 4.55, "band_gap_with_spin_orbit_eV": 4.55, "magnetic_order": "none"}, "notes_on_the_results": {"notes": ["The valence bands are as high at a point near k = (0, 0.04, 0.48), to within 0.01 eV."], "on_the_method": {"known_error": "In our tests on crystals other than halides to which it gave 4 to 6 eV, HSE06 missed 14 measured band gaps by 0.4 eV on average, nearly always too narrow, and 28 edges of absorption by as much, either way."}}, "run_times": {"this_property": ["HSE06 single point with band energies, 2 runs (10 atoms, bands at 2 k-points): 11 s (50 k-points) and 17 s (4×4×4 k-mesh) on 16 vCPUs (AMD EPYC).", "HSE06+SOC single point with band energies (10 atoms, 50 k-points, bands at 2 k-points): 85 s on 16 vCPUs (AMD EPYC).", "Together these used 30 vCPU-minutes."]}}